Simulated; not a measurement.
{"formula": "Ti4Mn3Co", "space_group": "P4/mmm", "property": "magnetic ordering temperature, exchange couplings and magnons", "method": {"name": "r²SCAN linear response, with a classical Monte Carlo", "program": "The DFT code and UppASD 6.0.2"}, "notes": ["The spins are turned slightly, with all the electrons free to relax, and the energy is mapped on E = −Σ J e·e over pairs of unit vectors, so a positive J favours parallel spins.", "The Curie–Weiss temperature is much rougher than an ordering temperature, and can have the wrong sign where couplings compete.", "A coupling's neighbours are the number of such pairs that an atom of its first site has, on average.", "An element's sites are numbered as they come in the structure.", "The remaining notes are on the crystal's structure and ground state.", "r²SCAN puts the magnetic metals Cr, Fe and Co too low in energy beside many of their compounds, so one that has been made can seem unstable, most of all where that element is among its competing phases.", "r²SCAN can give a metal moments that are too large, or that the real one lacks, and can choose the wrong order."], "caution": "Some of these results are doubtful; see the notes after them.", "values": {"curie_temperature_K": 503, "mean_field_temperature_K": 787, "curie_weiss_temperature_K": 681, "model_keeps_the_order": true, "magnon_bandwidth_meV": 473, "mean_spins_with_what_they_induce_μB": {"Mn1": 1.54, "Mn2": 0.89, "Co": 0.98}, "chief_couplings": [{"pair": "Mn2–Co", "distance_Å": 2.95, "neighbours": 1, "spins": "opposed", "J_meV": 6.8}, {"pair": "Mn1–Mn1", "distance_Å": 2.99, "neighbours": 4, "spins": "parallel", "J_meV": 31.7}, {"pair": "Mn1–Mn1", "distance_Å": 5.99, "neighbours": 4, "spins": "parallel", "J_meV": 9.8}, {"pair": "Mn2–Mn2", "distance_Å": 2.99, "neighbours": 4, "spins": "parallel", "J_meV": 13.4}, {"pair": "Mn2–Mn2", "distance_Å": 4.23, "neighbours": 4, "spins": "parallel", "J_meV": 4.4}, {"pair": "Co–Co", "distance_Å": 2.99, "neighbours": 4, "spins": "parallel", "J_meV": 22.5}, {"pair": "Mn1–Mn2", "distance_Å": 3.05, "neighbours": 2, "spins": "parallel", "J_meV": 17.3}, {"pair": "Mn1–Mn2", "distance_Å": 4.27, "neighbours": 8, "spins": "parallel", "J_meV": 5.2}]}, "structure": {"cell": {"a": 2.993, "c": 11.993}, "sites": [["Ti", "2g", 0, 0, 0.1345], ["Ti", "2g", 0, 0, 0.3752], ["Mn", "1c", 0.5, 0.5, 0], ["Mn", "2h", 0.5, 0.5, 0.2541], ["Co", "1d", 0.5, 0.5, 0.5]], "relaxed_in": "r²SCAN", "starting_structure": "a guess, made by putting other elements into a known structure and scaling its cell"}, "ground_state": {"method": "r²SCAN", "program": "dft", "energy_above_hull_meV_per_atom": 4, "magnetic_order": "ferrimagnetic"}, "notes_on_the_results": {"notes": ["In this calculation it is a metal. The moment on Ti1 (0.72 μB) counts as induced, and not as a spin. Induced moments are by Hirshfeld's partitioning. The spins of Mn2 and Co are given the atoms' own moments, by Hirshfeld's partitioning, since the DFT code's figure for the moment that turns with each is much smaller, or of the other sign. The magnons depend on that choice, and are rough.", "All of one atom's couplings add up to: Mn1 +260, Mn2 +138, Co +130 meV. In such a sum each counts as positive where it favours this order. The model fades them out between 12 and 24 Å, and each sum is of the faded ones, though the chief couplings are given whole. In the model, parallel spins lie 5.7 meV per spin above this order, with the structure held.", "In the model this order is stable against every small turn, so no spiral, canting or other order lies lower.", "Near its ordering temperature its more weakly coupled spins have lost most of their order, which loosens the ties among the rest. So that temperature is from a second Monte Carlo, on a larger sample that is shaped for the stiffness left there. It is only an estimate, and may be the temperature at which the order spreads across one of that sample's layers. Pairs with the small moments of Mn2 and Co carry 75% of the couplings. Such moments change their size as they turn, which the model leaves out, so the temperatures are rough. In a ferrimagnet the Curie–Weiss temperature describes only the susceptibility far above the transition, and says little about the transition itself.", "The magnons are from linear spin-wave theory without anisotropy, and the stiffness D of ħω = Dq² is 1490 meV Å², the geometric mean of three principal values that run from 430 to 2800. That is an exchange stiffness A of 9.2 pJ/m. The stiffness is for the crystal's own net moment, which is 0.71 times the sum of the model's spins. But the long waves depend too much on distant couplings for that to be given as a value. The higher magnons would be broadened by the electrons' spin flips.", "The response is on a k-mesh of 972 points, with a smearing of 0.1 eV.", "A metal's distant couplings converge slowly. In our test on 142 metals of up to 16 atoms, by the force theorem, a k-mesh 1.5 times as fine, with the couplings faded out by 36 Å, changed the mean-field temperature by a median 1%. It changed those stiffnesses and magnon speeds that we would give as values by a median 3%, and one in ten by over 14%, and it reversed the order's stability against small turns in 9 of the metals."]}, "run_times": {"this_property": ["r²SCAN single point (8 atoms, 243 k-points, spin-polarised, light settings): 20 s on 4 vCPUs (Intel Xeon).", "r²SCAN single point with exchange couplings (8 atoms, 972 k-points, spin-polarised): 6.2 min on 8 vCPUs (Intel Xeon).", "UppASD, classical Heisenberg Monte Carlo temperature scan with the model's ground state and spin waves (4 spins and 4,216 couplings per cell, supercells of some thousands of spins): 14 min on 4 vCPUs (AMD EPYC).", "UppASD, classical Heisenberg Monte Carlo temperature scan on a larger sample (a supercell of some tens of thousands of spins): 14 min on 16 vCPUs (AMD EPYC).", "Together these used 5.5 vCPU-hours."]}}